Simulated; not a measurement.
{"conductor": "Rh (fcc)", "boundary": "Σ5 (001) twist boundary", "disorientation_deg": 36.9, "guest": "Cu", "series": ["The resistance that guests add to the Σ5 (001) twist boundary of Rh (fcc)", "The resistance that Cu adds to conductors' grain boundaries"], "method": "Landauer transmission at zero bias between two semi-infinite perfect crystals, from plane-wave PAW DFT in our DFT code, in r²SCAN, PBEsol and LAK (the meta-GGA of Lebeda, Aschebrock and Kümmel), all on one structure. The junction's potential comes from a slab of 140 atoms, with about 15 Å or more of each crystal, k-points that span 38 Å or more, a Gaussian smearing of 0.1 eV and no search for lower electronic states. Each crystal's potential comes from a bulk run of its own. The plane waves fade out smoothly around 450 eV in r²SCAN, 360 eV in PBEsol and 570 eV in LAK. The conductance per area, G, is averaged over the electrons' energies at 300 K, with the atoms at rest, and is summed over 510 inequivalent k-points in r²SCAN, which the program refined. With G₁ and G₂ the perfect crystals' ballistic conductances, the specific resistance is 1/G − (1/G₁ + 1/G₂)/2, a formula that takes the arriving electrons' directions to be randomised. 1 fΩ m² is 10⁻¹⁵ Ω m². Those sizes and methods are of the cell with 2.77 guests per nm². The clean boundary has the same cutoffs, in its own repeat.", "structure_found_by": "The clean boundary is flat, ordered and at 0 K. 1,241 trials on interatomic potentials, ranked by the learned potential PET-MAD, proposed its forms. r²SCAN relaxed the best in a periodic bicrystal, whose boundaries are about 15 Å apart, and this is the lowest that ended soundly, or the simplest that ties with it. It was then set between two perfect crystals at r²SCAN's lattice, which were held at the offset of that bicrystal's grains, and r²SCAN relaxed the 23 Å between them again, in a slab with about 7 Å or more of each. At 1.38 guests per nm², a learned potential proposed the guest's sites, r²SCAN relaxed 12 of them, and the lowest sound one was taken. Each denser cell starts from that site in a smaller repeat, with no new search, so it needn't be the lowest form at its coverage, and whether it would form wasn't calculated. Every cell was relaxed as a bicrystal with guests at one of its two boundaries, whose grains could part and slide, and then between perfect crystals as the clean one was. The guests are an ordered array, and not a random one. The dilute guest had no moment over 0.1 μB, so no cell has spin.", "tests": "On 15 ordered grain boundaries in 11 conductors, 25 Å of each crystal in the slab changed the resistance by at most 0.5%. Relaxing a region about 10 Å thicker around each of those boundaries changed its resistance by at most 2%. As a second code, SIESTA with TBtrans repeated 200 of our smaller ordered boundaries in PBEsol, on the same structures and by the same formula. Of those, 95 had a guest, and 183 were drawn at random. It gave no result on 2 more. Our DFT code's whole resistance differed from SIESTA's by a median 1.3%, and by at most 20%. In seven null tests, in which the guest was the host's own atom in a shaken supercell, the resistance came within 1.5% of the clean boundary's, and our margin for a real change is twice that. Without the refined run, what the guests add in the main method moved by a median 0.2% of the clean boundary's resistance, and by at most 3%, in 51 cells of 19 cases. A null test at copper's coherent twin was then 3.6% off, so without that run the margin is 7% at a boundary that reflects under a tenth.", "lab_check": "We found no usable measurement of what a known amount of an impurity adds to a boundary's resistance. On elemental metals' clean boundaries this method missed its lab check, as in earlier studies, since real polycrystals resisted up to several times as much.", "the_dilute_site": {"about": "In r²SCAN, PBEsol and RPBE, on r²SCAN's structures, scaled to each method's lattice, at a fixed length and at 0 K. A negative energy favours the boundary over the guest's lowest site in the bulk. In 20 tests, twice the area moved such an energy by about 0.04 eV on average (3 to 6% of the mean size), and by 0.2 eV at most. The lab check above isn't of these energies.", "sort": "in place of Rh", "distance_from_the_boundary's_plane_A": 1.15, "segregation_energy_eV": {"r²SCAN": -0.21, "PBEsol": -0.24, "RPBE": -0.2}}, "by_coverage": [{"guests_per_nm2": 1.38, "guests'_spacing_along_their_rows_and_between_those_A": [8.5, 8.5], "doubts": ["Some of these results are doubtful; see the notes after them."], "results": {"r²SCAN": {"specific_resistance_fOhm_m2": 0.421, "conductance_per_fOhm_m2": 1.19, "perfect_crystal's_ballistic_conductance_per_fOhm_m2": 2.38, "percent_of_channels_reflected": 50.0, "percent_that_must_reflect_for_want_of_a_channel_at_the_same_wavevector_of_this_cell": 3.0, "program's_estimate_of_the_k_sum's_error_in_the_conductance_percent": 0.9}, "PBEsol": {"specific_resistance_fOhm_m2": 0.44, "conductance_per_fOhm_m2": 1.159, "perfect_crystal's_ballistic_conductance_per_fOhm_m2": 2.37, "percent_of_channels_reflected": 51.0, "percent_that_must_reflect_for_want_of_a_channel_at_the_same_wavevector_of_this_cell": 3.0, "program's_estimate_of_the_k_sum's_error_in_the_conductance_percent": 1.0}, "LAK": {"specific_resistance_fOhm_m2": 0.398, "conductance_per_fOhm_m2": 1.227, "perfect_crystal's_ballistic_conductance_per_fOhm_m2": 2.4, "percent_of_channels_reflected": 48.9, "percent_that_must_reflect_for_want_of_a_channel_at_the_same_wavevector_of_this_cell": 3.0, "program's_estimate_of_the_k_sum's_error_in_the_conductance_percent": 1.0}}, "clean_boundary's_specific_resistance_fOhm_m2": {"r²SCAN": 0.398, "PBEsol": 0.421, "LAK": 0.375}, "added_resistance_fOhm_m2": {"r²SCAN": 0.022, "PBEsol": 0.019, "LAK": 0.023}, "added_as_percent_of_the_clean": {"r²SCAN": 6, "PBEsol": 5, "LAK": 6}, "agreement": "All 3 methods with a value have it raise the resistance, by 5% to 6%.", "in_r²SCAN": {"guest's_neighbours_within_1.25_times_its_shortest_bonds_A": {"Rh": [2.45, 2.61, 2.61, 2.63, 2.64, 2.64, 2.65, 2.68, 2.71, 2.74]}, "widening_over_the_clean_boundary_A": -0.02, "grains'_slide_from_the_start_A": 0.08, "largest_change_in_a_distance_under_3.5_A_from_the_start_A": 0.07, "guest's_Bader_charge_e": 0.21}, "notes_on_the_results": {"doubts": ["In r²SCAN and PBEsol and LAK this cell or the clean one lacks the second, refined self-consistent run, so their difference is less sure."]}}, {"guests_per_nm2": 2.77, "guests'_spacing_along_their_rows_and_between_those_A": [6.0, 6.0], "doubts": ["Some of these results are doubtful; see the notes after them."], "results": {"r²SCAN": {"specific_resistance_fOhm_m2": 0.451, "conductance_per_fOhm_m2": 1.148, "perfect_crystal's_ballistic_conductance_per_fOhm_m2": 2.38, "percent_of_channels_reflected": 51.8, "percent_that_must_reflect_for_want_of_a_channel_at_the_same_wavevector_of_this_cell": 5.0, "program's_estimate_of_the_k_sum's_error_in_the_conductance_percent": 0.8}, "PBEsol": {"specific_resistance_fOhm_m2": 0.468, "conductance_per_fOhm_m2": 1.121, "perfect_crystal's_ballistic_conductance_per_fOhm_m2": 2.36, "percent_of_channels_reflected": 52.5, "percent_that_must_reflect_for_want_of_a_channel_at_the_same_wavevector_of_this_cell": 5.0, "program's_estimate_of_the_k_sum's_error_in_the_conductance_percent": 0.8}, "LAK": {"specific_resistance_fOhm_m2": 0.431, "conductance_per_fOhm_m2": 1.179, "perfect_crystal's_ballistic_conductance_per_fOhm_m2": 2.4, "percent_of_channels_reflected": 50.8, "percent_that_must_reflect_for_want_of_a_channel_at_the_same_wavevector_of_this_cell": 4.0, "program's_estimate_of_the_k_sum's_error_in_the_conductance_percent": 0.9}}, "clean_boundary's_specific_resistance_fOhm_m2": {"r²SCAN": 0.398, "PBEsol": 0.421, "LAK": 0.375}, "added_resistance_fOhm_m2": {"r²SCAN": 0.053, "PBEsol": 0.047, "LAK": 0.056}, "added_as_percent_of_the_clean": {"r²SCAN": 13, "PBEsol": 11, "LAK": 15}, "agreement": "All 3 methods with a value have it raise the resistance, by 11% to 15%.", "in_r²SCAN": {"guest's_neighbours_within_1.25_times_its_shortest_bonds_A": {"Rh": [2.46, 2.6, 2.61, 2.63, 2.64, 2.65, 2.65, 2.69, 2.69, 2.74]}, "widening_over_the_clean_boundary_A": -0.04, "grains'_slide_from_the_start_A": 0.16, "largest_change_in_a_distance_under_3.5_A_from_the_start_A": 0.15, "guest's_Bader_charge_e": 0.21}, "notes_on_the_results": {"doubts": ["In r²SCAN and PBEsol and LAK this cell or the clean one lacks the second, refined self-consistent run, so their difference is less sure."]}}], "the_boundary": {"about": "In r²SCAN, for the clean boundary in the periodic bicrystal. A bond joins atoms within 3.24 Å. An atom is disturbed if its neighbours lie, as a root mean square, over a tenth of the shortest bond from their places in either grain.", "lattice_constants_A": [3.801, 3.801, 3.801], "energy_J_m2": 1.203, "excess_volume_A3_per_A2": 0.25, "repeat's_area_A2": 36.1, "the_boundary's_plane_is": "no mirror or glide plane", "disturbed_atoms_per_nm2": 27.7, "net_bonds_missing_per_nm2": 22.2, "shortest_distances_A": {"bicrystal": {"Rh–Rh": 2.46}, "bulk": {"Rh–Rh": 2.69}}}, "structure_at_2.77_guests_per_nm2": {"guest's_place_among_the_atoms_between_counted_from_0": 33, "repeat_in_the_plane_A": [[6.0093, 0.0, 0.0], [0.0, 6.0093, 0.0]], "lower_crystal": {"fills_the_heights_below_A": 2.976, "vectors_A": [[-1.2019, 2.4037, 0.0], [-2.4037, -1.2019, 0.0], [1.8028, -0.6009, 1.9003]], "atoms_A": [["Rh", 4.806, 2.404, 7.727]]}, "atoms_between_A": [["Rh", 1.202, 3.607, 3.925], ["Rh", 4.806, 2.404, 3.924], ["Rh", 2.401, 1.202, 3.925], ["Rh", -0.001, 0.0, 3.925], ["Rh", 3.605, 4.809, 3.925], ["Rh", 3.003, 3.006, 5.817], ["Rh", 0.601, 1.803, 5.819], ["Rh", 4.205, 0.601, 5.82], ["Rh", 1.8, 5.41, 5.823], ["Rh", 5.407, 4.208, 5.817], ["Rh", 4.807, 2.407, 7.719], ["Rh", 3.603, 4.801, 7.722], ["Rh", -0.002, 0.006, 7.724], ["Rh", 2.409, 1.203, 7.723], ["Rh", 1.195, 3.606, 7.722], ["Rh", 4.204, 0.597, 9.62], ["Rh", 2.996, 3.005, 9.625], ["Rh", 5.409, 4.218, 9.626], ["Rh", 1.799, 5.409, 9.627], ["Rh", 0.61, 1.8, 9.626], ["Rh", 4.811, 2.405, 11.501], ["Rh", 3.589, 4.814, 11.528], ["Rh", 1.203, 3.615, 11.537], ["Rh", 2.393, 1.185, 11.544], ["Rh", 0.013, 0.008, 11.549], ["Rh", 3.032, 2.979, 13.33], ["Rh", 5.374, 4.195, 13.333], ["Rh", 4.219, 0.612, 13.358], ["Rh", 0.584, 1.852, 13.402], ["Rh", 1.777, 5.405, 13.587], ["Rh", 4.739, 2.269, 15.416], ["Rh", 2.268, 3.469, 15.601], ["Rh", 3.529, 5.842, 15.606], ["Cu", 1.162, 1.018, 15.641], ["Rh", 5.961, 4.692, 15.653], ["Rh", 4.12, 4.05, 17.42], ["Rh", 0.506, 2.852, 17.438], ["Rh", 2.941, 1.662, 17.439], ["Rh", 5.322, 0.472, 17.441], ["Rh", 1.73, 5.269, 17.476], ["Rh", 2.328, 3.452, 19.341], ["Rh", 5.918, 4.667, 19.339], ["Rh", 1.121, 1.069, 19.344], ["Rh", 4.73, 2.264, 19.347], ["Rh", 3.523, 5.868, 19.348], ["Rh", 0.513, 2.867, 21.239], ["Rh", 2.922, 1.662, 21.242], ["Rh", 1.728, 5.266, 21.243], ["Rh", 5.336, 0.452, 21.241], ["Rh", 4.121, 4.065, 21.252], ["Rh", 5.929, 4.664, 23.149], ["Rh", 4.726, 2.261, 23.146], ["Rh", 3.527, 5.867, 23.15], ["Rh", 2.323, 3.462, 23.149], ["Rh", 1.121, 1.06, 23.148], ["Rh", 1.72, 5.266, 25.044], ["Rh", 0.523, 2.861, 25.042], ["Rh", 5.327, 0.46, 25.042], ["Rh", 4.127, 4.064, 25.049], ["Rh", 2.924, 1.66, 25.042]], "upper_crystal": {"fills_the_heights_above_A": 25.992, "vectors_A": [[-2.4037, 1.2019, 0.0], [-1.2019, -2.4037, 0.0], [1.8028, 0.6009, 1.9003]], "atoms_A": [["Rh", 4.126, 4.065, 21.241]]}}, "run_times": ["r²SCAN relaxation between two leads, in our DFT code (100 atoms): 15 s on one H200.", "r²SCAN relaxation of a bicrystal and its third vector, in our DFT code (150 atoms): 23 s on one H100.", "r²SCAN relaxation of a bicrystal and its third vector, in our DFT code (150 atoms): 110 s on 32 vCPUs (Intel Xeon).", "r²SCAN relaxation between two leads, in our DFT code (200 atoms): 940 s on 32 vCPUs (AMD EPYC 9755).", "r²SCAN transmission in our DFT code, 2 runs (140 to 280 atoms): 115 to 383 s each on one H100.", "PBEsol transmission in our DFT code, 3 runs (140 to 280 atoms): 99 to 271 s each on one H100.", "LAK transmission in our DFT code, 2 runs (140 to 280 atoms): 116 to 314 s each on one H100.", "r²SCAN transmission in our DFT code (140 atoms): 1,880 s on 32 vCPUs (Intel Xeon).", "LAK transmission in our DFT code (140 atoms): 3,527 s on 32 vCPUs (Intel Xeon).", "r²SCAN relaxation of a bicrystal and its third vector, in our DFT code, 2 runs (75 atoms): 55 to 237 s each on 16 vCPUs (AMD EPYC, Intel Xeon 6975P-C).", "r²SCAN relaxation between two leads, in our DFT code (100 atoms): 15 s on one H100."]}